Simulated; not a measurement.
{"formula": "EuDy2S4", "space_group": "Pnma", "property": "altermagnetism and spin splitting", "method": {"name": "r²SCAN", "program": "our DFT code", "known_error": "Its classing of a given order agreed with a second analysis for all 137 antiferromagnets in our tests, so it is as sure as the calculated order and structure."}, "notes": ["These values belong to the calculated collinear order, which may well not be the real one, and another order would have others.", "The class leaves out the moments of the 4f electrons that are held in the core, and so holds only while those have no order of their own.", "The remaining notes are on the crystal's structure and ground state.", "Dy is calculated as trivalent, with its 4f electrons held in the core, so their moment and levels are left out. Its PAW file is pslibrary's, regenerated with an added f projector that was set by agreement with VASP.", "r²SCAN can make the volume of a compound of divalent Eu 5% too small.", "r²SCAN puts europium's filled 4f states too high, so the real gap may be much wider than r²SCAN's.", "r²SCAN can choose the wrong magnetic order, or give one to a crystal that really has none."], "caution": "Some of these results are doubtful; see the notes after them.", "values": {"is_altermagnet_without_the_4f_moments_of_Dy": false, "largest_spin_moment_within_a_sphere_without_the_4f_moments_of_Dy_μB": 6.84, "best_other_order_less_best_altermagnet_meV_per_magnetic_atom": -0.4}, "structure": {"cell": {"a": 11.885, "b": 3.965, "c": 14.248}, "sites": [["Eu", "4c", 0.2432, 0.25, 0.1617], ["Dy", "4c", 0.0693, 0.25, 0.3896], ["Dy", "4c", 0.0813, 0.25, 0.8994], ["S", "4c", 0.0869, 0.25, 0.5797], ["S", "4c", 0.2919, 0.25, 0.8212], ["S", "4c", 0.3673, 0.25, 0.5281], ["S", "4c", 0.478, 0.25, 0.2843]], "relaxed_in": "r²SCAN", "starting_structure": "a calculated one from the Materials Project"}, "ground_state": {"method": "r²SCAN", "program": "our DFT code", "energy_above_hull_meV_per_atom": 0, "magnetic_order_without_the_4f_moments_of_Dy": "antiferromagnetic", "kind_of_order_is_decided_in_this_method": false}, "notes_on_the_results": {"notes": ["In the calculated order, spins are parallel out to 3.96 Å, and opposed in all of the Eu–Eu pairs at 6.45 Å and in none at 7.40 Å. The real crystal's pattern can be another.", "It isn't an altermagnet, since an inversion takes one spin's atoms to the other's, which makes the two spins' bands the same at every k-point. Of the orders that were searched, the best altermagnet lies within 1 meV per Eu of it, which is too close to rank. That compares the best order of each sort on the structure and k-points of the search's rougher runs, and so leaves out what each gains by relaxing.", "The remaining notes are on the crystal's structure and ground state.", "Learned potentials relaxed some other structures of this formula and put them higher, and DFT didn't calculate them, so one may still be lower.", "The magnetic order is undecided, since the lowest states are too close to rank with confidence."]}}